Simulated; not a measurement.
{"property": "local vibrational modes of a defect", "host": "bulk hexagonal BN", "formula": "BN", "defect": "C on a site of B paired with C on a site of N", "symbol": "C_B–C_N", "charge": "0", "space_group_of_the_host": "P6_3/mmc", "series": ["Local modes of C on a site of B paired with another defect, in bulk hexagonal BN", "Local modes of C_B–C_N in bulk hexagonal BN, by charge", "Local modes of C_B–C_N(0) across hosts"], "method": "Every value is calculated by DFT, and not measured, in the plane-wave PAW program VASP 6.6.1, and is in the meta-GGA r²SCAN unless it's under another method's name. The cell has 96 sites, on the measured lattice (Wyckoff, Crystal Structures, volume 1, 1963), with one mean-value k-point, a cutoff of 500 eV and the PAW files B_GW, C_GW_new and N_GW_new. Each run began with a rough one in PBEsol. The form and spin that it starts from were the lowest at this charge in HSE06, in a search of many sites, shapes and spins in our DFT code, on an earlier build, in which this charge is stable for some Fermi levels. That leaves out states whose carrier spreads into the host's bands. Such a search misses a lower form in about 4% of cases. r²SCAN relaxed that start, and moved each light atom (C#2 and C#1) by ±0.02 Å along three axes. The other force constants began as the perfect supercell's in r²SCAN, with guessed springs for new bonds. Those that a local mode needs were then calculated, by further moves along it, until at least 95% of it lay along calculated moves. That analysis is by our own code. To compare methods, the screened hybrid HSE06 and the GGAs PBEsol and RPBE were each set to relax the defect in that cell, and to move it there along the highest of those modes, up to three (only the highest of a degenerate set), allowing for a small change in their shape. All keep that one lattice. Each method's own would change its values. There is no dispersion term, spin–orbit coupling, temperature or zero-point expansion of the lattice.", "lab_check": "For modes of heavier atoms, r²SCAN passed a check against 45 measured lines in semiconductors, with none in an oxide. It found no mode for one. Its harmonic values of the rest were 2.0% off on average and 9% at worst, and its changes between defects in one host were 8% off, with the right sign in 269 of the 270 that were over 3%. HSE06 was about 2% off, and PBEsol and RPBE 3 to 4% too low. Over both H and heavier atoms, 45 isotope shifts were 4.6% off. Most of the measured lines were read in abstracts, reviews and tables, and no mode in a gap of the host's bands was among them.", "known_error": "In 95 defects in oxides, nitrides and other crystals with wide gaps, a cell of about twice this size changed local modes by 0.5% on average and 2.6% at most, but for one that relaxed otherwise. A 2×2×2 k-mesh changed those of about 120 defects by 0.2% on average and 3% at most. Harder PAW files at 950 eV changed 115 defects' modes by 0.5% on average and 7% at most. Moving every atom changed three defects' by at most 0.2%. A mode near a band's edge can count as local in one cell and not in another, and one can be missed if it's weakly localised, above all in a gap, or if it lies mostly on a displaced neighbour. Under 1,000 cm⁻¹ HSE06's values, which come from its forces, are now and then rough. ", "definitions": "A local mode here lies outside the perfect crystal's phonon bands (over 1% above their top, or in a gap and 2.5% clear of them), and has at least 30% of its kinetic energy on the light atoms and their neighbours. The defect's other atoms may have modes of their own, which are given apart, and only where they were calculated and lie over 2% above the bands. The point group is that of the atoms within about 3 Å of the defect, to 0.05 Å. Modes that it makes degenerate are given as one, at their mean, since the cell's shape and its k-points can split them, and can lower the point group too. Wavenumbers are harmonic unless they're called anharmonic, and are for each element's commonest isotope. Whether a mode shows in infrared absorption or Raman scattering isn't calculated. A light atom's force constants and own wavenumbers are with every other atom held, along its three principal axes, and aren't lines of a spectrum. Its quartiles are those of the wavenumbers among which its kinetic energy along that axis is shared once all atoms move. Inside the host's bands these are rough, since they rest mostly on the perfect crystal's force constants, and are no sharp lines. A small v is a vacancy.", "structure_in_r²SCAN": {"shape": "One C lies on a 3-fold site of B, with 1 C at 1.37 Å and 2 N at 1.40 to 1.41 Å. One C lies on a 3-fold site of N, with 1 C at 1.37 Å and 2 B at 1.50 Å. Those two atoms are 1.37 Å apart.", "point_group": "C2v", "atoms_Å": {"C#1": "0.000 0.000 0.000", "C#2": "1.189 -0.688 0.000", "N#3": "-0.018 1.405 0.000", "N#4": "-1.226 -0.689 0.000", "B#5": "1.227 -2.191 0.000", "B#6": "2.511 0.029 0.000"}, "largest_force_left_eV/Å": 0.008}, "electrons_in_r²SCAN": {"net_spin_μB": 0, "least_gap_within_one_spin_at_the_k_point_eV": 3.92, "energies_of_other_net_spins_above_it_unrelaxed_eV": {"2 μB": 3.37}}, "top_of_the_host's_phonon_bands_in_r²SCAN": "1541 cm⁻¹, from the force constants of a perfect cell of 168 sites. Those lack the long-range field of the longest longitudinal optical waves, which may lie higher, or in a gap. Without that field a gap among the optical bands can also close, and a mode in it then isn't listed.", "local_modes": [{"r²SCAN_wavenumber_cm⁻¹": 1587, "degeneracy": 1, "lies": "3% above the host's phonon bands, but so near them that the longest longitudinal optical waves, which the cell lacks, may reach it", "motion": "It's shared by C#1 and C#2.", "shares_of_its_kinetic_energy": {"C#1": 0.38, "C#2": 0.33, "N#4": 0.02}, "moves_for_a_longest_of_1": {"C#1": "-0.86 0.51 0.00", "C#2": "0.81 -0.48 0.00", "N#3": "0.20 -0.05 0.00", "N#4": "0.15 -0.16 0.00", "B#5": "-0.15 0.15 0.00", "B#6": "-0.20 0.08 0.00"}, "changes_of_bonds_with_those_moves": {"C#1–C#2": 1.94, "C#2–B#5": -0.66, "C#2–B#6": -0.62, "C#1–N#3": -0.58, "C#1–N#4": -0.55}, "direction_of_C#1's_move": "90° from the c axis", "isotopes_in_r²SCAN": [{"change": "¹³C in place of ¹²C at C#2 and C#1", "no_value": "It then mixes with other modes, or no longer counts as local."}], "by_method_cm⁻¹": {"r²SCAN": 1587, "HSE06": 1606, "PBEsol": 1577, "RPBE": 1582}, "methods'_range_as_%_of_their_mean": 1.8}], "light_atoms_in_r²SCAN": [{"atom": "C#2", "neighbours_Å": {"C#1": 1.373, "B#5": 1.504, "B#6": 1.505}, "principal_axes": [{"axis": "-0.87 0.50 0.00", "force_constant_eV/Å²": 66.9, "own_wavenumber_cm⁻¹": 1231, "quartiles_cm⁻¹": [710, 1310, 1590]}, {"axis": "0.50 0.87 0.00", "force_constant_eV/Å²": 57.6, "own_wavenumber_cm⁻¹": 1142, "quartiles_cm⁻¹": [700, 1260, 1380]}, {"axis": "0.00 0.00 1.00", "force_constant_eV/Å²": 9.57, "own_wavenumber_cm⁻¹": 466, "quartiles_cm⁻¹": [250, 310, 660]}]}, {"atom": "C#1", "neighbours_Å": {"C#2": 1.373, "N#3": 1.405, "N#4": 1.407}, "principal_axes": [{"axis": "-0.86 0.51 0.00", "force_constant_eV/Å²": 69.4, "own_wavenumber_cm⁻¹": 1254, "quartiles_cm⁻¹": [680, 1370, 1590]}, {"axis": "0.51 0.86 0.00", "force_constant_eV/Å²": 52.8, "own_wavenumber_cm⁻¹": 1094, "quartiles_cm⁻¹": [680, 1230, 1280]}, {"axis": "0.00 0.00 1.00", "force_constant_eV/Å²": 19.1, "own_wavenumber_cm⁻¹": 657, "quartiles_cm⁻¹": [600, 710, 790]}]}], "bonds_by_method_Å": {"C#1–C#2": {"r²SCAN": 1.373, "HSE06": 1.372, "PBEsol": 1.377, "RPBE": 1.376}}, "host_crystal": {"primitive_cell_Å": ["2.5040 0.0000 0.0000", "-1.2520 2.1685 0.0000", "0.0000 0.0000 6.6610"], "supercell_matrices": {"96 sites": [[3, 0, 1], [-3, 0, 1], [-2, -4, -1]]}}, "run_times": ["r²SCAN relaxation, force constants and local modes, in VASP, in the small cell (96 atoms): 719 s on 16 vCPUs (AMD EPYC).", "HSE06 relaxation and displacements, in VASP, in the small cell (96 atoms): 629 s on 16 vCPUs (AMD EPYC).", "PBEsol relaxation and displacements, in VASP, in the small cell (96 atoms): 113 s on 16 vCPUs (Intel Xeon).", "RPBE relaxation and displacements, in VASP, in the small cell (96 atoms): 157 s on 16 vCPUs (Intel Xeon).", "r²SCAN single point at another spin, in VASP, in the small cell (96 atoms): 142 s on 16 vCPUs (AMD EPYC)."]}